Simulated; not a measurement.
{"formula": "MgNbRuIr", "space_group": "F-43m", "property": "relaxed structure and formation energy", "method": {"name": "r²SCAN", "program": "dft", "known_error": "On alloys and other crystals with few anions or none in our tests, it missed measured formation enthalpies by 0.05 eV per atom and volumes by 1.5% on average. Its competing phases and elements may have used one too. Put on one zero, their energies agreed within 0.13 meV per atom in nine of ten, but about one magnetic run in fifty ended in another state."}, "notes": ["A learned potential took the relaxation's first steps, and DFT finished it. No distortion of lower symmetry was looked for, except any that an order of spins or orbitals brings, so the crystal may be unstable against one.", "The values with spin–orbit coupling rest on a further run, with no atom moved. All the others leave it out.", "The hull is built from a list of measured and predicted phases of these elements, in the same method. Most of those were relaxed by a learned potential and then loosely by DFT, which in a few left the potential's cell as it was.", "In our tests the cohesive energies of 22 transition metals missed by 0.4 eV per atom on average, and a compound carries its elements' errors in proportion.", "The states at the Fermi level are averaged over about 0.1 eV.", "Our list of phases has no other structure of this formula, so none was compared."], "structure": {"cell": {"a": 6.244}, "sites": [["Mg", "4a", 0, 0, 0], ["Nb", "4b", 0.5, 0.5, 0.5], ["Ru", "4c", 0.25, 0.25, 0.25], ["Ir", "4d", 0.75, 0.75, 0.75]], "relaxed_in": "r²SCAN", "before_relaxation": {"source": "a calculated one from the Open Quantum Materials Database", "space_group": "F-43m", "cell": {"a": 6.28}, "sites": [["Mg", "4a", 0, 0, 0], ["Nb", "4b", 0.5, 0.5, 0.5], ["Ru", "4c", 0.25, 0.25, 0.25], ["Ir", "4d", 0.75, 0.75, 0.75]]}}, "values": {"formation_energy_eV_per_atom": -0.54, "energy_above_hull_meV_per_atom": 0, "cohesive_energy_eV_per_atom": 5.93, "band_gap_eV": 0.0, "states_at_fermi_level_per_eV_per_atom": 0.03, "unenhanced_sommerfeld_coefficient_mJ_per_K2_per_mol_of_atoms": 0.06, "density_g_per_cm3": 11.2, "volume_Å3_per_atom": 15.22, "magnetic_order": "none", "formation_energy_with_spin_orbit_eV_per_atom": -0.534, "band_gap_with_spin_orbit_eV": 0.0, "states_at_fermi_level_with_spin_orbit_per_eV_per_atom": 0.002, "dimensions_of_bonding": 3, "is_polar": false, "nearest_neighbours_Å": {"Mg–Ir": 2.7, "Mg–Ru": 2.7, "Nb–Ru": 2.7}, "neighbours": {"Mg": "4 Ru at 2.70 Å, 4 Ir at 2.70 Å and 6 Nb at 3.12 Å", "Nb": "4 Ru at 2.70 Å, 4 Ir at 2.70 Å and 6 Mg at 3.12 Å", "Ru": "4 Mg at 2.70 Å, 4 Nb at 2.70 Å and 6 Ir at 3.12 Å", "Ir": "4 Mg at 2.70 Å, 4 Nb at 2.70 Å and 6 Ru at 3.12 Å"}, "lowest_mixture_of_other_formulas": [{"formula": "Mg2NbIr3", "space_group": "Cmmm", "share_of_atoms": 0.5, "formation_energy_eV_per_atom": -0.582, "structure_is_from": "Alexandria"}, {"formula": "MgNb2Ru3", "space_group": "P4/mmm", "share_of_atoms": 0.5, "formation_energy_eV_per_atom": -0.361, "structure_is_from": "OQMD"}], "energy_above_that_mixture_meV_per_atom": -68}, "notes_on_the_results": {"notes": ["The formation energy is relative to hcp Mg, bcc Nb, hcp Ru and fcc Ir.", "The relaxed crystal is itself among the listed phases, one from OQMD.", "No lower state came from starting with parallel spins.", "It has no gap, as the valence and conduction bands overlap, by at least 0.23 eV.", "With spin–orbit coupling it has no gap, as the valence and conduction bands overlap by at least 0.02 eV. Without it there is none, as they overlap by at least 0.23 eV. The two overlaps come from different k-points, so a change in them needn't all be the coupling's."]}, "run_times": {"relaxation_and_ground_state": ["The learned potential PET-MAD, first guess at the structure, which DFT may not use (4 atoms): 16 s on 4 vCPUs (AMD EPYC).", "r²SCAN single point, 4 runs (4 atoms): from 6 s (8×8×8 k-mesh, light settings) to 9 s (8×8×8 k-mesh, spin-polarised, light settings) on 4 vCPUs (AMD EPYC), summing to 32 s.", "r²SCAN relaxation, 3 runs (4 atoms): from 6 s (9×9×9 k-mesh, 2 steps) to 14 s (15×15×15 k-mesh, 3 steps) on 4 vCPUs (AMD EPYC), summing to 28 s.", "r²SCAN single point with band energies, 4 runs (4 atoms, 9×9×9 k-mesh): from 7 s (bands at 12 k-points) to 11 s (bands at 379 k-points) on 4 vCPUs (AMD EPYC), summing to 36 s.", "r²SCAN single point with density of states (4 atoms, 13×13×13 k-mesh): 9 s on 4 vCPUs (AMD EPYC).", "r²SCAN+SOC single point with density of states (4 atoms, 13×13×13 k-mesh): 15 s on 16 vCPUs (AMD EPYC).", "r²SCAN+SOC single point with band energies (4 atoms, 13×13×13 k-mesh, bands at 10 k-points): 22 s on 4 vCPUs (AMD EPYC).", "Together these used 14 vCPU-minutes."]}}